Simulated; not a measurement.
{"formula": "Ba2PtAu3In4", "space_group": "P-4m2", "property": "electric field gradients and quadrupole couplings", "method": {"name": "r²SCAN", "program": "dft", "known_error": "These runs use's own PAW data, which differ from the ground state's."}, "notes": ["The gradients are for atoms at rest. Vzz is the tensor's principal value of largest size. A coupling is the size of eQVzz/h, for the isotope's tabulated quadrupole moment Q (Stone, IAEA, INDC(NDS)-0833, 2021). A site's number counts its element's sites in the structure's order.", "Spin–orbit coupling is left out, which can move the gradients at and beside Pt, Au and In. In our tests it moved some heavy elements' by next to nothing, and Bi's in Bi₂Se₃ by over half.", "We haven't compared a gradient at Pt with measurement, so the known error doesn't cover it."], "caution": "Some of these results are doubtful; see the notes after them.", "values": {"sites": {"Ba": {"Vzz_1e21_V_per_m2": 0.37, "asymmetry": 0.94, "isotope": "137Ba", "quadrupole_coupling_size_MHz": 2.12, "highest_NQR_line_MHz": 1.21}, "Pt": {"Vzz_1e21_V_per_m2": 15.6, "asymmetry": 0.0}, "Au1": {"Vzz_1e21_V_per_m2": 14.1, "asymmetry": 0.0, "Vzz_axis": "along c", "isotope": "197Au", "quadrupole_coupling_size_MHz": 186, "highest_NQR_line_MHz": 93.1}, "Au2": {"Vzz_1e21_V_per_m2": -2.5, "asymmetry": 0.07, "Vzz_axis": "along c (towards a neighbouring In)", "isotope": "197Au", "quadrupole_coupling_size_MHz": 33.1, "highest_NQR_line_MHz": 16.6}, "In1": {"Vzz_1e21_V_per_m2": -2.91, "asymmetry": 0.0, "isotope": "115In", "quadrupole_coupling_size_MHz": 54.3, "highest_NQR_line_MHz": 9.06}, "In2": {"Vzz_1e21_V_per_m2": -3.57, "asymmetry": 0.0, "isotope": "115In", "quadrupole_coupling_size_MHz": 66.6, "highest_NQR_line_MHz": 11.1}, "In3": {"Vzz_1e21_V_per_m2": 2.74, "asymmetry": 0.5, "isotope": "115In", "quadrupole_coupling_size_MHz": 51.1, "highest_NQR_line_MHz": 8.34}}}, "structure": {"cell": {"a": 4.858, "c": 11.003}, "sites": [["Ba", "2g", 0, 0.5, 0.239], ["Pt", "1a", 0, 0, 0], ["Au", "1b", 0.5, 0.5, 0], ["Au", "2g", 0, 0.5, 0.6328], ["In", "1c", 0.5, 0.5, 0.5], ["In", "1d", 0, 0, 0.5], ["In", "2g", 0, 0.5, 0.8853]], "relaxed_in": "r²SCAN", "starting_structure": "a calculated one from the Alexandria database"}, "ground_state": {"method": "r²SCAN", "program": "dft", "energy_above_hull_meV_per_atom": 26, "magnetic_order": "none"}, "notes_on_the_results": {"notes": ["At Au2, a coarser mesh of k-points changes the gradient by 8%.", "By Löwdin's projections in the DFT code, Au1's d orbitals hold 9.66 electrons, and dxy + dx²−y² − (dxz + dyz)/2 − dz² is −0.01, with z along the axis of Vzz; Au2's d orbitals hold 9.64 electrons, and dxy + dx²−y² − (dxz + dyz)/2 − dz² is −0.01, with z along the axis of Vzz. These counts move charge from anions to cations, so they compare only between sites with like neighbours, and to about 0.03 electron. A positive imbalance makes Vzz more positive, but uneven p orbitals, which aren't counted, often outweigh it.", "The gradient at Pt is what is left of large parts that cancel.", "The gradient at Au1 and Au2 is less sure than the known error says. Those of linear gold(I) were 11 to 38% too small, and those of square-planar gold(III) up to 1.9 mm/s off, most of all where the measured one is near zero.", "At Ba, Pt, In1, In2 and In3, a coarser mesh of k-points may change the gradient by up to a quarter, or by 0.04 × 10²¹ V/m² where it is small.", "Where the asymmetry is near 1, Vzz's sign and axis say little."]}, "run_times": {"this_property": ["r²SCAN single point with electric field gradients (10 atoms, 1,440 k-points): 96 s on 4 vCPUs (Intel Xeon).", "r²SCAN single point with electric field gradients on a coarser k-mesh as a check (10 atoms, 726 k-points): 58 s on 4 vCPUs (Intel Xeon).", "r²SCAN single point (10 atoms, 384 k-points): 47 s on 4 vCPUs (AMD EPYC).", "Together these used 13 vCPU-minutes."]}}